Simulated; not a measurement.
{"formula": "LaMgPt2Ga2", "space_group": "P-3m1", "property": "optical response and colour of a metal", "method": {"name": "r²SCAN", "program": "dft", "known_error": "In our tests on 21 metals, its reflectance near 633 nm missed the measured one by 4 percentage points in the median, but by 19 to 28 in copper, TiN and AuAl₂, and in an earlier test by 38 in VN."}, "notes": ["The spectrum is that of independent particles, without local fields or spin–orbit coupling. The free electrons' damping isn't calculated, but taken as 0.1 eV. The transitions between bands are smeared by 0.1 eV, and their lifetimes, which would smooth peaks and dips, are left out.", "A reflectance is a flat surface's at normal incidence, and the colour is that of its mirror reflection in daylight. They and ε are means over polarisations. The film is free-standing and has that mean ε, and the sunlight is AM1.5G. The sphere is far smaller than the wavelength, and a value for a range is a mean over photon energy. The dip is the lowest clear local minimum from 390 to 750 nm, and its place is only rough.", "r²SCAN misplaces the f levels of La, so the transitions from or to them are unreliable.", "The lowest plasmon is taken as the first energy at which ε₁ rises through zero with an ε₂ under 2, or under 5 if that zero is sharp. The strongest peak of energy loss can lie far higher. Over 8 eV ε₁ often grazes zero, so the plasmon can be many eV wide, and another zero could have counted. Its energy hasn't been tested against measurement."], "structure": {"cell": {"a": 4.388, "c": 7.06}, "sites": [["La", "1a", 0, 0, 0], ["Mg", "1b", 0, 0, 0.5], ["Pt", "2d", "1/3", "2/3", 0.2996], ["Ga", "2d", "1/3", "2/3", 0.6902]], "relaxed_in": "r²SCAN", "starting_structure": "a calculated one from the Alexandria database"}, "values": {"unscreened_plasma_energy_of_free_electrons_eV": 5.13, "least_unscreened_plasma_energy_over_polarisations_eV": 3.03, "polarisation_of_plasmon_and_onset": "across c", "lowest_plasmon_eV": 13.75, "interband_onset_eV": null, "reflectance_percent": {"450 nm": 39, "550 nm": 46, "633 nm": 57, "650 nm": 58}, "permittivity_at_633_nm": {"ε1": -4.3, "ε2": 11}, "dip_in_reflectance": {"wavelength_nm": 460, "reflectance_percent": 38}, "interband_ε2": {"0.5 eV": 62, "0.75 eV": 32, "1 eV": 28, "1.25 eV": 17, "1.5 eV": 15, "2 eV": 10, "3 eV": 12, "5 eV": 8.0}, "plasmonic_quality_−ε1/ε2_at_633_nm": 0.39, "colour_CIELAB": {"L*": 75, "a*": 6, "b*": 9, "C*": 10}, "sunlight_absorbed_by_an_opaque_piece_percent": 39, "daylight_through_a_10_nm_film_percent": 40, "width_of_hyperbolic_range_eV": 0.0, "absorption_of_a_small_sphere_in_water_um2_per_um3": {"400 to 700 nm": 22, "700 to 1350 nm": 5.5}, "mean_interband_ε2_from_800_to_2500_nm": 27}, "ground_state": {"method": "r²SCAN", "program": "dft", "energy_above_hull_meV_per_atom": 0, "magnetic_order": "none"}, "notes_on_the_results": {"notes": ["The free electrons' plasma energy is 5.13 eV (5.9 across c and 3.0 along c). The plasmon is given for light polarised across c, where the crystal conducts best. That polarisation's ε₁ first rises through zero at 2.57 eV, but with an ε₂ of 7.6 that is too damped to count as a plasmon. The lowest zero that is sharp, or has little loss, is the plasmon at 13.75 eV.", "Up to 8 eV, the mean ε₂ of the transitions between bands has a local peak of 12 at 3.0 eV. For light polarised across c, the ε₂ of the transitions between bands is already over 1 at 0.3 eV, the lowest energy that is looked at, so no onset is given. A clear window, in which it stays under 1 just above the plasmon, is looked for only where the plasmon lies under 5 eV.", "At 633 nm, by axis, ε is −7.2 + 9.0i across c and 1.4 + 15i along c. Depending on the polarisation, it reflects 62% across c and 48% along c, a contrast of 14 points.", "Between 0.5 and 5 eV, a small sphere of it in water absorbs with its most prominent peak at 2.56 eV, where its cross-section for each volume is 25 μm² per μm³ and ε is −0.08 + 7.6i for the polarisation that absorbs most. By 5 eV that cross-section has risen further, to 64. The sphere's plasmon needs ε₁ near −3.5 and a small ε₂.", "From 1.27 eV to 2.56 eV, ε₁ is negative for one polarisation and positive for another, and that is the widest of several such stretches. But to count as hyperbolic it has to be larger in size than ε₂ in both, and no such range is 0.05 eV wide. Within that stretch it comes nearest at 2.32 eV, where ε is −1.9 + 7.8i across c and 3.6 + 15i along c."]}, "run_times": {"this_property": ["r²SCAN single point with independent-particle optics (6 atoms, 600 k-points, 57 empty bands): 9.9 min on 4 vCPUs (AMD EPYC)."]}}